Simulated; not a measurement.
{"formula": "Ca2AlRhO5", "space_group": "Cmc2_1", "property": "refractive index and optical absorption", "method": {"name": "r²SCAN by independent particles, moved to HSE06's gap, without excitons, local fields, phonons or spin–orbit coupling", "program": "dft", "known_error": "In our tests on 54 crystals with direct gaps over 1.2 eV, it missed the refractive index measured below the gap by 3% on average, while Abbe numbers were about a quarter too high, and absorption near the edge was often only half the measured."}, "notes": ["If this gap lies between the filled and the empty d levels of Rh, excitations within that shell can absorb light far below it.", "The onsets share the error of HSE06's gap. In our tests on 13 compounds of Ru, Rh or Os without moments, to which it gave under 2.3 eV, HSE06's gap was always wider than the measured one, by 0.35 eV on average.", "Coordinates of k are in the reciprocal axes of the conventional cell.", "The remaining notes are on the crystal's structure and ground state.", "In our tests on compounds of Rh, Ir, Pd, Pt or Au with oxygen or a halogen, the gap in r²SCAN was typically 30 to 50% narrower than HSE06's, which may itself be too wide."], "structure": {"cell": {"a": 3.201, "b": 12.64, "c": 10.121}, "sites": [["Ca", "4a", 0, 0.0968, 0], ["Ca", "4a", 0, 0.1476, 0.3717], ["Al", "4a", 0, 0.47, 0.2252], ["Rh", "4a", 0, 0.2164, 0.6502], ["O", "4a", 0, 0.0559, 0.6457], ["O", "4a", 0, 0.2743, 0.0187], ["O", "4a", 0, 0.3163, 0.2735], ["O", "4a", 0, 0.3845, 0.6722], ["O", "4a", 0, 0.4938, 0.8929]], "relaxed_in": "r²SCAN", "starting_structure": "a calculated one from the Alexandria database"}, "values": {"refractive_index_at_long_wavelengths": 2.06, "electronic_permittivity": 4.26, "refractive_index_at_589_nm": 2.13, "refractive_index_at_589_nm_by_polarisation": {"along a": 2.24, "along b": 2.1, "along c": 2.04}, "birefringence_at_long_wavelengths": 0.162, "birefringence_at_589_nm": 0.193, "abbe_number": 21, "onset_of_direct_absorption_at_1_per_μm_eV": 3.54, "onset_above_band_gap_eV": 0.08, "onset_of_direct_absorption_at_10_per_μm_eV": 3.84, "direct_absorption_at_589_nm_per_μm": 0, "efficiency_of_an_ideal_solar_cell_0.5_μm_thick_by_direct_absorption_percent": 1.1}, "ground_state": {"method": "r²SCAN", "program": "dft", "energy_above_hull_meV_per_atom": 33, "magnetic_order": "none"}, "notes_on_the_results": {"notes": ["Every transition is moved up by 1.52 eV, which makes the least direct gap 3.52 eV, as in HSE06. The band gap in HSE06 is 3.45 eV, and without phonons nothing is absorbed between the two.", "The transition across r²SCAN's least direct gap, at a point near k = (0.33, 0, 0), is weak: its Kane energy 2|p|²/m is 0.08 eV, as a mean over polarisations (0.05 along a, 0.00 along b and 0.20 along c). The first transition at that point whose mean Kane energy is 1 eV or more lies 2.88 eV higher.", "Some polarisation reaches 1 per μm at 3.52 eV, and at 3.69 eV all of them do, a spread of 0.17 eV. By axis, it is first reached at 3.57 eV along a, 3.69 eV along b and 3.52 eV along c.", "Up to 11 eV, the mean ε₂, smoothed, has peaks of 2.3 at 4.3 eV, 4.8 at 6.2 eV, 4.6 at 7.3 eV and 3.9 at 10.0 eV."]}, "run_times": {"this_property": ["HSE06 single point with band energies (18 atoms, 81 k-points, bands at 7 k-points): 55 s on 16 vCPUs (AMD EPYC).", "r²SCAN single point with independent-particle optics, 2 runs (18 atoms, 96 k-points): 23 s (1 k-point for the optics, 55 empty bands) and 4.6 min (78 empty bands) on 4 vCPUs (AMD EPYC).", "Together these used 35 vCPU-minutes."]}}